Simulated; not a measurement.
{"film": "amorphous InGaZnO₄", "defect": "one added F", "series": "Added F atoms in amorphous InGaZnO₄, from site to site", "method": "Plane-wave PAW DFT in our DFT code, at the one k-point (¼, ¼, ¼) and at the film's own fixed lattice. r²SCAN found the structures, with the middle of a smooth cutoff at 330 eV in the searches and then at 540 eV. HSE06, DD-PBE0 and HISS are single points at those structures, at 510 eV. DD-PBE0 has 1/ε∞ = 0.276 of exact exchange, by the film's calculated ε∞, and HISS is a double range-separated hybrid. An even number of electrons was relaxed without spin, and then tested for a lower magnetic state in r²SCAN, but not in the hybrids. \"HSE06, relaxed\" is no single point, but has each structure converged again in HSE06. At each charge DFT relaxed starting structures about the site. Where a first round of those gave a form of the wanted sort, with an even number of electrons, a learned potential proposed more. The lowest form of that sort was taken, which needn't be the lowest in the cell. Where hops were searched, it then settled, step by step, into any lower minimum that it reaches with its charge kept, either over less than 0.2 eV or, if that minimum is no hop away, by a way no higher than its lowest hop. The film wasn't annealed about it. Only the ion F⁻ was searched, between the film's atoms or in the place of an O that it pushes out. The first starts lay within about 3.5 Å of the chosen O, and were followed wherever they relaxed to. A formation energy has the Fermi level at the same method's conduction edge, counts F from ½F₂ at rest, and has Kumagai and Oba's correction for a charge's images. The edges are from a 2×2×2 mesh through Γ. Electrons that spread over more than a quarter of the atoms are the band's, and give no value. Atoms' charges and spins, lengths and harmonic wavenumbers are r²SCAN's, the last with all but the defect's own atoms held. A free energy adds the ideal gases, those atoms' modes and an O₂'s spin states, less the chosen O's three modes for each O of the film that those atoms include or replace, and no other change in the film's vibrations or edges. To see whether the glass itself had relaxed, each of r²SCAN's forms was undone and relaxed, which can miss a gain. A form one hop away wasn't, and may include one. It's the end of a hop that was recorded, and others may end lower. In, Ga and Zn count as bonded to O, F or N within 2.65, 2.35 and 2.5 Å, and to Cl within 0.35 more. Two anions are bonded within 2.1 Å, or 2.3 with Cl. A metal's count of O leaves out an added O₂. Its bond to O is broken or made if it passes that length by 0.15 Å on both sides. Coordinates are in Å from the middle of the defect's anions, or from the O that has most of a lone hole, as are a form's distances to the chosen site and to other forms. The film's change leaves out any atom that is added or taken out, with its bonds.", "film's_making": "The film is modelled by 8 cubic, periodic and stoichiometric cells of 168 atoms, with no surface and no hydrogen of their own. A learned potential cooled each from a melt, at 10 K/ps from 1,900 to 700 K, at no pressure. r²SCAN relaxed the cells to zero pressure, though a cube keeps a shear stress of about 1 GPa, and aged them: it put a vacancy (neutral, and +2) or a proton at each O, or a hydride beside each metal atom, relaxed, undid that and relaxed again, and kept any form that was over 0.04 eV lower with no O–O or metal–metal bond. A wider search can still find lower ones. A sputtered or ALD film isn't made so, and its structure may differ.", "known_errors": "At 30 sites of ten such defects in three compositions, r²SCAN's search was repeated with up to twice the starts and other random shakes. Of their 55 forms, 51 kept their energy within 0.05 eV. The other four differed by 0.3 to 0.5 eV (20 to 35% of r²SCAN's mean gap), two each way, so a search can miss a lower form. In cells four times as large, relaxed again in r²SCAN at the lower cutoff and with no new search, 55 formation energies moved by 0.13 eV, and 39 levels by 0.12 (root mean squares; both about 9% of that gap). Those of charged added O, of two holes and of two trapped electrons moved by up to 0.5. At the same structures, 16 r²SCAN levels differed in VASP by 0.04 eV, and 47 formation energies by 0.08 (root mean squares; 3 and 6% of that gap).", "lab_check": "No energy or level of this defect in an amorphous film was compared with a measurement, so those and their trends with composition are unchecked. In crystals, the enthalpies of making ZnF₂ and GaF₃ from their metals' oxides and F₂, with O₂ given off, were compared with measured ones, at 298 K and with r²SCAN's harmonic modes. HSE06's were 2.5% off (0.05 eV for each F; a root mean square), within our bar of 0.2 eV, r²SCAN's and DD-PBE0's 3%, and HISS's 6%. HSE06's gap of amorphous InGaZnO₄ is 21% under measured ones, and DD-PBE0's and HISS's are 8 to 9% over.", "cell": {"atoms": "In24 Ga24 Zn24 O96", "side_Å": 12.85, "film's_density_g/cm³": 5.84}, "site": "cell 7, site 140, an O that was chosen at random, apart from its cell's others", "cell's_gap_eV": {"r²SCAN": 1.25, "HSE06": 2.35, "DD-PBE0": 3.3, "HISS": 3.25, "HSE06, relaxed": 2.42}, "calculated_static_permittivity_in_the_correction": 13.1, "charges": [{"charge": "−1", "starting_structures": "54", "it_is": "a fluoride ion", "its_anions": [{"atom": "F", "its_metals_(and_how_many_O_each_has)": "In at 2.12 Å (5 O), In at 2.12 Å (5 O)", "Bader_charge_e": -0.8}], "from_the_chosen_site_Å": 7.51, "film's_change": {"furthest_move": "O by 2.04 Å", "move_over_0.5_Å": "4 O, 1 Zn and 1 In", "bonds_broken": "5 In–O and 1 Zn–O", "bonds_made": "1 In–O and 1 Zn–O"}, "atoms_within_3.5_Å_xyz": "F 0.00 0.00 0.00; In 0.34 -1.24 1.68; In -1.61 0.40 -1.32; Ga 2.37 -0.33 -0.77; O 2.34 1.23 0.21; O 2.09 -1.70 0.50; O -1.70 2.15 0.01; O 1.38 -0.36 -2.37; Ga -1.94 1.22 1.62; O -0.94 -2.68 0.64; O -1.50 -0.47 2.48; O -1.17 -1.45 -2.29; O -2.94 -0.06 0.39; O 1.36 0.16 2.93; O -0.72 1.92 -2.53; Ga 0.96 1.36 -3.03", "its_own_atoms'_wavenumbers_cm⁻¹": [457, 272, 183], "formation_energy_eV": {"r²SCAN": -3.42, "HSE06": -3.5, "DD-PBE0": -3.97, "HISS": -4.26, "HSE06, relaxed": -3.51}, "of_which_the_images'_correction_in_r²SCAN_eV": 0.09, "to_add_for_a_free_energy_eV": {"against": "1 bar of F₂"}}], "note_on_the_runs": "A run of rough relaxations has up to four, with the time of all and the steps of the longest.", "run_times": ["rough r²SCAN relaxations of a search, in our DFT code, 17 runs (168 to 169 atoms): 72 to 1,283 s each on 4 vCPUs (AMD EPYC, Intel Xeon).", "relaxations with a learned potential, and not DFT (169 atoms): 8 s on one shared H100.", "r²SCAN relaxation and single point, in our DFT code (169 atoms): 673 s on 8 vCPUs (Intel Xeon).", "single points in HSE06, DD-PBE0, HISS, with the search for lower states, in our DFT code (169 atoms): 47 s on one H100.", "HSE06 relaxation and single point, in our DFT code (169 atoms): 23 s on one H100.", "r²SCAN force constants by finite differences, in our DFT code, 2 runs (168 to 169 atoms): 151 to 237 s each on 8 vCPUs (AMD EPYC).", "the molecule F₂ in each method, with its modes, in our DFT code (2 atoms): 120 s on 8 vCPUs (AMD EPYC).", "rough r²SCAN relaxations of a search, in our DFT code (168 atoms): 43 s on 8 vCPUs (AMD EPYC).", "r²SCAN relaxation and single point, in our DFT code (168 atoms): 13 s on one H200.", "single points in HSE06, DD-PBE0, HISS, with the search for lower states, in our DFT code (168 atoms): 38 s on one H200.", "HSE06 relaxation and single point, in our DFT code (168 atoms): 26 s on one H200.", "single points in r²SCAN, HSE06, DD-PBE0, HISS, with the search for lower states, in our DFT code (168 atoms): 134 s on one H200.", "single points in HSE06, with the search for lower states, in our DFT code (168 atoms): 43 s on one H200."]}